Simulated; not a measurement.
{"series": "recombinative desorption, as the site changes (reaction: Cl* + H* → HCl(g); crystal: Si; face: (110); cover of the other sites: H; site's atoms: Si and Ge)", "what_changes": "the site", "about": "These values are gathered from the members' own records, and the series may have further members that aren't given here. A pair of members is compared in the methods that have both. The methods disagree on it if two put it in opposite orders, each by more than any stated margin, and it's otherwise too close to tell if one is within that margin. Signs are counted likewise. A percentage is null where the mean size is within the margin. Agreement between methods doesn't show that they're right.", "quantities": [{"quantity": "the barrier from the lowest earlier minimum on the surface to the saddle, in eV", "methods_and_checks": [{"for": ["at two bonded surface atoms (Si–Cl and Ge–H)"], "about": "Plane-wave PAW DFT on slabs in the DFT code, with no zero-point terms. A learned potential proposed the structures, r²SCAN+rVV10 converged them, and any other method is a single point on those. This sort of step missed our check against measurements. Against 6 measured barriers to the desorption of H₂ from Si, Ge and diamond, and of HCl and HBr from Ge, with zero-point terms added and the lowest of our mechanisms for each, r²SCAN+rVV10 was off by 0.33 eV on average (15% of their mean size), and too high in 4. On the same structures the error was 0.34 eV (15%) in HSE06-D3(BJ), 0.43 eV (19%) in rev-vdW-DF2, 0.49 eV (21%) in RPBE. Of 8 differences over 0.3 eV between those cases, r²SCAN+rVV10 had the right sign in 8, and was off by 0.63 eV (39%) on average. Most of the references rest on desorption peaks with an assumed prefactor, and are uncertain by about 15%. The largest misses, on diamond, are each for one mechanism. RPBE has no dispersion term, so can put a state that dispersion binds, as it does a large adsorbed molecule, far too high. The methods' agreement is therefore also counted without it. A value “on a cluster” is a hybrid's on the slab, corrected to the named method on a cluster that is cut from it, and so isn't independent of that hybrid's."}, {"for": ["at two top atoms that face each other across a trough (Si–Cl and Ge–H)"], "about": "Plane-wave PAW DFT on slabs in the DFT code, with no zero-point terms. A learned potential proposed the structures, r²SCAN+rVV10 converged them, and any other method is a single point on those. This sort of step missed our check against measurements. Against 6 measured barriers to the desorption of H₂ from Si, Ge and diamond, and of HCl and HBr from Ge, with zero-point terms added and the lowest of our mechanisms for each, r²SCAN+rVV10 was off by 0.33 eV on average (15% of their mean size), and too high in 4. On the same structures the error was 0.34 eV (15%) in HSE06-D3(BJ), 0.43 eV (19%) in rev-vdW-DF2, 0.49 eV (21%) in RPBE. Of 8 differences over 0.3 eV between those cases, r²SCAN+rVV10 had the right sign in 8, and was off by 0.63 eV (39%) on average. Most of the references rest on desorption peaks with an assumed prefactor, and are uncertain by about 15%. The largest misses, on diamond, are each for one mechanism. RPBE has no dispersion term, so can put a state that dispersion binds, as it does a large adsorbed molecule, far too high. The methods' agreement is therefore also counted without it."}], "members": [{"member": "at two bonded surface atoms (Si–Cl and Ge–H)", "r²SCAN+rVV10": 2.44, "CCSD(T) on a cluster": 2.57, "HSE06-D3(BJ)": 2.42, "rev-vdW-DF2": 2.18, "RPBE": 2.16, "ωB97M-V on a cluster": 2.55}, {"member": "at two top atoms that face each other across a trough (Si–Cl and Ge–H)", "r²SCAN+rVV10": 2.68, "HSE06-D3(BJ)": 2.71, "rev-vdW-DF2": 2.45, "RPBE": 2.39}], "agreement": {"margin": 0.03, "all methods but CCSD(T) on a cluster and RPBE and ωB97M-V on a cluster": {"on_each_member's_sign": {"agree": 2, "disagree": 0}, "on_each_pair's_order": {"agree": 1, "disagree": 0}}, "all methods": {"on_each_member's_sign": {"agree": 2, "disagree": 0}, "on_each_pair's_order": {"agree": 1, "disagree": 0}}, "HSE06-D3(BJ) against r²SCAN+rVV10": {"on_each_member's_sign": {"agree": 2, "disagree": 0}, "on_each_pair's_order": {"agree": 1, "disagree": 0}, "mean_difference": 0.005, "mean_absolute_difference_as_percent_of_the_mean_size": 1.0, "mean_absolute_difference_in_changes_between_members_as_percent_of_their_mean_size": 20.8}, "rev-vdW-DF2 against r²SCAN+rVV10": {"on_each_member's_sign": {"agree": 2, "disagree": 0}, "on_each_pair's_order": {"agree": 1, "disagree": 0}, "mean_difference": -0.245, "mean_absolute_difference_as_percent_of_the_mean_size": 9.6, "mean_absolute_difference_in_changes_between_members_as_percent_of_their_mean_size": 12.5}, "RPBE against r²SCAN+rVV10": {"on_each_member's_sign": {"agree": 2, "disagree": 0}, "on_each_pair's_order": {"agree": 1, "disagree": 0}, "mean_difference": -0.285, "mean_absolute_difference_as_percent_of_the_mean_size": 11.1, "mean_absolute_difference_in_changes_between_members_as_percent_of_their_mean_size": 4.2}}}, {"quantity": "the largest rise on the whole way from the reactants to the products, any desorption included, in eV", "methods_and_checks": [{"for": ["at two bonded surface atoms (Si–Cl and Ge–H)"], "about": "Plane-wave PAW DFT on slabs in the DFT code, with no zero-point terms. A learned potential proposed the structures, r²SCAN+rVV10 converged them, and any other method is a single point on those. This sort of step missed our check against measurements. Against 6 measured barriers to the desorption of H₂ from Si, Ge and diamond, and of HCl and HBr from Ge, with zero-point terms added and the lowest of our mechanisms for each, r²SCAN+rVV10 was off by 0.33 eV on average (15% of their mean size), and too high in 4. On the same structures the error was 0.34 eV (15%) in HSE06-D3(BJ), 0.43 eV (19%) in rev-vdW-DF2, 0.49 eV (21%) in RPBE. Of 8 differences over 0.3 eV between those cases, r²SCAN+rVV10 had the right sign in 8, and was off by 0.63 eV (39%) on average. Most of the references rest on desorption peaks with an assumed prefactor, and are uncertain by about 15%. The largest misses, on diamond, are each for one mechanism. RPBE has no dispersion term, so can put a state that dispersion binds, as it does a large adsorbed molecule, far too high. The methods' agreement is therefore also counted without it. A value “on a cluster” is a hybrid's on the slab, corrected to the named method on a cluster that is cut from it, and so isn't independent of that hybrid's."}, {"for": ["at two top atoms that face each other across a trough (Si–Cl and Ge–H)"], "about": "Plane-wave PAW DFT on slabs in the DFT code, with no zero-point terms. A learned potential proposed the structures, r²SCAN+rVV10 converged them, and any other method is a single point on those. This sort of step missed our check against measurements. Against 6 measured barriers to the desorption of H₂ from Si, Ge and diamond, and of HCl and HBr from Ge, with zero-point terms added and the lowest of our mechanisms for each, r²SCAN+rVV10 was off by 0.33 eV on average (15% of their mean size), and too high in 4. On the same structures the error was 0.34 eV (15%) in HSE06-D3(BJ), 0.43 eV (19%) in rev-vdW-DF2, 0.49 eV (21%) in RPBE. Of 8 differences over 0.3 eV between those cases, r²SCAN+rVV10 had the right sign in 8, and was off by 0.63 eV (39%) on average. Most of the references rest on desorption peaks with an assumed prefactor, and are uncertain by about 15%. The largest misses, on diamond, are each for one mechanism. RPBE has no dispersion term, so can put a state that dispersion binds, as it does a large adsorbed molecule, far too high. The methods' agreement is therefore also counted without it."}], "members": [{"member": "at two bonded surface atoms (Si–Cl and Ge–H)", "r²SCAN+rVV10": 2.69, "CCSD(T) on a cluster": 2.69, "HSE06-D3(BJ)": 2.66, "rev-vdW-DF2": 2.36, "RPBE": 2.16, "ωB97M-V on a cluster": 2.75}, {"member": "at two top atoms that face each other across a trough (Si–Cl and Ge–H)", "r²SCAN+rVV10": 2.84, "HSE06-D3(BJ)": 2.87, "rev-vdW-DF2": 2.75, "RPBE": 2.39}], "agreement": {"margin": 0.03, "all methods but CCSD(T) on a cluster and RPBE and ωB97M-V on a cluster": {"on_each_member's_sign": {"agree": 2, "disagree": 0}, "on_each_pair's_order": {"agree": 1, "disagree": 0}}, "all methods": {"on_each_member's_sign": {"agree": 2, "disagree": 0}, "on_each_pair's_order": {"agree": 1, "disagree": 0}}, "HSE06-D3(BJ) against r²SCAN+rVV10": {"on_each_member's_sign": {"agree": 2, "disagree": 0}, "on_each_pair's_order": {"agree": 1, "disagree": 0}, "mean_difference": 0.0, "mean_absolute_difference_as_percent_of_the_mean_size": 1.1, "mean_absolute_difference_in_changes_between_members_as_percent_of_their_mean_size": 40.0}, "rev-vdW-DF2 against r²SCAN+rVV10": {"on_each_member's_sign": {"agree": 2, "disagree": 0}, "on_each_pair's_order": {"agree": 1, "disagree": 0}, "mean_difference": -0.21, "mean_absolute_difference_as_percent_of_the_mean_size": 7.6, "mean_absolute_difference_in_changes_between_members_as_percent_of_their_mean_size": 160.0}, "RPBE against r²SCAN+rVV10": {"on_each_member's_sign": {"agree": 2, "disagree": 0}, "on_each_pair's_order": {"agree": 1, "disagree": 0}, "mean_difference": -0.49, "mean_absolute_difference_as_percent_of_the_mean_size": 17.7, "mean_absolute_difference_in_changes_between_members_as_percent_of_their_mean_size": 53.3}}}, {"quantity": "the reaction energy, in eV", "methods_and_checks": [{"for": ["at two bonded surface atoms (Si–Cl and Ge–H)"], "about": "Plane-wave PAW DFT on slabs in the DFT code, with no zero-point terms. A learned potential proposed the structures, r²SCAN+rVV10 converged them, and any other method is a single point on those. This sort of step missed our check against measurements. Against 6 measured barriers to the desorption of H₂ from Si, Ge and diamond, and of HCl and HBr from Ge, with zero-point terms added and the lowest of our mechanisms for each, r²SCAN+rVV10 was off by 0.33 eV on average (15% of their mean size), and too high in 4. On the same structures the error was 0.34 eV (15%) in HSE06-D3(BJ), 0.43 eV (19%) in rev-vdW-DF2, 0.49 eV (21%) in RPBE. Of 8 differences over 0.3 eV between those cases, r²SCAN+rVV10 had the right sign in 8, and was off by 0.63 eV (39%) on average. Most of the references rest on desorption peaks with an assumed prefactor, and are uncertain by about 15%. The largest misses, on diamond, are each for one mechanism. RPBE has no dispersion term, so can put a state that dispersion binds, as it does a large adsorbed molecule, far too high. The methods' agreement is therefore also counted without it. A value “on a cluster” is a hybrid's on the slab, corrected to the named method on a cluster that is cut from it, and so isn't independent of that hybrid's."}, {"for": ["at two top atoms that face each other across a trough (Si–Cl and Ge–H)"], "about": "Plane-wave PAW DFT on slabs in the DFT code, with no zero-point terms. A learned potential proposed the structures, r²SCAN+rVV10 converged them, and any other method is a single point on those. This sort of step missed our check against measurements. Against 6 measured barriers to the desorption of H₂ from Si, Ge and diamond, and of HCl and HBr from Ge, with zero-point terms added and the lowest of our mechanisms for each, r²SCAN+rVV10 was off by 0.33 eV on average (15% of their mean size), and too high in 4. On the same structures the error was 0.34 eV (15%) in HSE06-D3(BJ), 0.43 eV (19%) in rev-vdW-DF2, 0.49 eV (21%) in RPBE. Of 8 differences over 0.3 eV between those cases, r²SCAN+rVV10 had the right sign in 8, and was off by 0.63 eV (39%) on average. Most of the references rest on desorption peaks with an assumed prefactor, and are uncertain by about 15%. The largest misses, on diamond, are each for one mechanism. RPBE has no dispersion term, so can put a state that dispersion binds, as it does a large adsorbed molecule, far too high. The methods' agreement is therefore also counted without it."}], "members": [{"member": "at two bonded surface atoms (Si–Cl and Ge–H)", "r²SCAN+rVV10": 2.69, "CCSD(T) on a cluster": 2.69, "HSE06-D3(BJ)": 2.66, "rev-vdW-DF2": 2.36, "RPBE": 1.93, "ωB97M-V on a cluster": 2.75}, {"member": "at two top atoms that face each other across a trough (Si–Cl and Ge–H)", "r²SCAN+rVV10": 2.84, "HSE06-D3(BJ)": 2.87, "rev-vdW-DF2": 2.75, "RPBE": 2.29}], "agreement": {"margin": 0.03, "all methods but CCSD(T) on a cluster and RPBE and ωB97M-V on a cluster": {"on_each_member's_sign": {"agree": 2, "disagree": 0}, "on_each_pair's_order": {"agree": 1, "disagree": 0}}, "all methods": {"on_each_member's_sign": {"agree": 2, "disagree": 0}, "on_each_pair's_order": {"agree": 1, "disagree": 0}}, "HSE06-D3(BJ) against r²SCAN+rVV10": {"on_each_member's_sign": {"agree": 2, "disagree": 0}, "on_each_pair's_order": {"agree": 1, "disagree": 0}, "mean_difference": 0.0, "mean_absolute_difference_as_percent_of_the_mean_size": 1.1, "mean_absolute_difference_in_changes_between_members_as_percent_of_their_mean_size": 40.0}, "rev-vdW-DF2 against r²SCAN+rVV10": {"on_each_member's_sign": {"agree": 2, "disagree": 0}, "on_each_pair's_order": {"agree": 1, "disagree": 0}, "mean_difference": -0.21, "mean_absolute_difference_as_percent_of_the_mean_size": 7.6, "mean_absolute_difference_in_changes_between_members_as_percent_of_their_mean_size": 160.0}, "RPBE against r²SCAN+rVV10": {"on_each_member's_sign": {"agree": 2, "disagree": 0}, "on_each_pair's_order": {"agree": 1, "disagree": 0}, "mean_difference": -0.655, "mean_absolute_difference_as_percent_of_the_mean_size": 23.7, "mean_absolute_difference_in_changes_between_members_as_percent_of_their_mean_size": 140.0}}}]}